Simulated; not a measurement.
{"material": "amorphous As₃₁Si₁₃Se₅₆", "nominal_atomic_percent": {"As": 31.0, "Se": 56.0, "Si": 13.0}, "how_its_cells_were_made": "A learned potential (a NEP) cooled 6 melts of about 100 atoms (starting temperature 1200 K) at 0.7 K/ps, under 0.3 GPa, and another, PET-MAD, annealed them. VASP, in r²SCAN+rVV10 without spin, then relaxed each glass's atoms and volume at 0 K. The melts were cooled under a load, which was chosen to bring six trial glasses near their measured densities. So fast a quench leaves more disorder than a real glass has, and the composition may really crystallise or unmix.", "cell": "Number 4 of 6. One cell's values scatter about the glass's.", "atoms_in_the_cell": {"As": 32, "Se": 57, "Si": 13}, "structure": {"method": "A learned potential's quench, last relaxed in r²SCAN+rVV10 by our DFT code.", "cubic_cell_side_angstrom": 14.425, "positions_angstrom": {"As": [[3.02, 13.45, 2.91], [10.61, 13.82, 4.05], [9.52, 2.51, 12.28], [5.47, 12.0, 6.53], [13.85, 12.88, 7.33], [0.24, 14.42, 11.26], [3.29, 5.1, 11.95], [8.85, 12.51, 5.19], [1.97, 3.07, 12.53], [6.5, 0.73, 7.07], [6.8, 12.9, 3.89], [6.19, 0.86, 3.93], [1.44, 11.31, 0.88], [1.0, 10.75, 10.28], [3.76, 10.82, 5.17], [7.98, 6.71, 6.2], [7.61, 13.16, 1.59], [9.98, 11.13, 9.42], [2.56, 13.53, 11.62], [13.78, 1.77, 6.85], [10.9, 3.94, 1.01], [4.43, 5.4, 4.34], [0.92, 4.12, 9.2], [9.41, 10.09, 12.69], [9.49, 0.28, 1.98], [11.25, 9.64, 11.04], [4.44, 10.23, 11.49], [2.06, 10.19, 6.93], [12.08, 5.93, 0.14], [8.4, 1.88, 3.52], [2.77, 2.14, 3.91], [4.15, 1.96, 13.03]], "Se": [[4.1, 3.68, 2.64], [6.21, 2.58, 8.61], [12.44, 0.16, 8.2], [12.77, 8.3, 8.29], [13.59, 6.79, 1.82], [9.74, 1.25, 5.4], [7.87, 6.96, 13.38], [12.62, 2.29, 1.4], [8.65, 10.38, 4.01], [13.66, 12.22, 10.98], [7.66, 7.12, 2.84], [6.31, 6.73, 7.95], [0.49, 9.18, 5.38], [9.9, 5.89, 7.39], [7.56, 1.09, 12.03], [7.36, 4.04, 1.29], [13.3, 9.77, 13.73], [8.17, 11.29, 11.03], [11.99, 11.56, 6.44], [1.02, 12.12, 3.13], [4.99, 7.88, 11.13], [3.92, 0.93, 10.84], [10.31, 8.65, 1.4], [10.62, 4.71, 3.26], [2.55, 12.4, 9.5], [2.15, 10.1, 12.35], [0.63, 3.24, 4.32], [10.97, 0.63, 12.7], [0.08, 14.36, 5.48], [12.96, 3.48, 12.1], [0.45, 6.86, 12.63], [9.21, 9.55, 7.75], [5.81, 10.53, 8.45], [9.7, 2.81, 9.89], [11.62, 8.18, 4.83], [0.25, 5.46, 7.29], [5.24, 8.95, 5.09], [2.08, 1.02, 1.91], [4.36, 13.98, 7.3], [5.9, 0.47, 1.55], [10.27, 7.48, 10.66], [3.17, 4.91, 9.52], [2.97, 8.19, 7.91], [10.52, 11.9, 13.89], [3.69, 12.2, 0.97], [7.96, 13.98, 8.61], [1.26, 3.95, 0.26], [3.75, 4.08, 6.27], [1.42, 1.99, 8.14], [12.21, 11.33, 2.74], [1.94, 8.94, 1.28], [5.38, 3.85, 12.24], [0.02, 0.21, 13.66], [2.27, 6.54, 4.27], [5.73, 10.22, 13.57], [7.57, 4.43, 5.3], [4.73, 6.84, 0.49]], "Si": [[11.63, 10.39, 0.73], [10.72, 9.71, 3.39], [5.83, 7.97, 13.23], [13.97, 4.96, 13.57], [1.67, 4.82, 5.63], [8.33, 4.91, 3.18], [5.14, 8.62, 7.35], [0.13, 8.06, 0.21], [12.84, 9.44, 6.3], [10.52, 7.84, 8.44], [12.74, 1.73, 13.6], [6.89, 6.23, 0.88], [7.84, 1.5, 9.8]]}}, "density": {"method": "The volume that VASP's r²SCAN+rVV10 gave after the learned potential's quench.", "known_error": "It was about 4% under the measured density in 32 chalcogenide glasses and films.", "g_per_cm3": 4.02}, "thermal_conductivity": {"method": "Calculated by the harmonic theory of Allen and Feldman, in r²SCAN+rVV10 without spin, by our plane-wave PAW DFT code. That relaxed the cell's atoms again at its volume, to 0.003 eV/Å, and found its force constants by perturbation theory, at 300 eV and Γ. They were interpolated to 4×4×4 wavevectors, with the long-ranged forces of the Born charges. A mode's diffusivity sums its couplings to the others by the heat flux, and we gave that sum's delta function a Gaussian's standard deviation of 0.44 meV, which is four spacings of the lower half of the modes. The modes have Bose–Einstein statistics, and the structure is frozen at every temperature. Anharmonicity, the long free paths of sound waves, any electrons' heat and a film's interfaces are left out.", "known_error": "It usually reads low, and it failed its check on changes. For about 35 chalcogenide glasses and films at room temperature, it gave a median of about 0.75 of the measured value, and 0.6 to 1.15 for eight in ten. Most bulk selenides read about 0.7, as did Ge₂Sb₂Te₅, the best-measured film, while one laboratory's films and two Te-rich glasses mostly read high. It followed the changes among bulk Ge–Ga–Se glasses, but among like tellurides it did worse than assuming none. Other temperatures are unchecked, and many such glasses soften or crystallise below 600 K.", "at_300_k_w_per_m_k": 0.141, "along_x_y_and_z_at_300_k_w_per_m_k": [0.133, 0.158, 0.133], "by_temperature_w_per_m_k": {"100 K": 0.126, "150 K": 0.134, "200 K": 0.138, "250 K": 0.14, "300 K": 0.141, "400 K": 0.142, "500 K": 0.143, "600 K": 0.143}}, "dielectric_response": {"method": "Perturbation theory in r²SCAN+rVV10 by our DFT code, on one shifted k-point, with the ions' part from the harmonic modes at Γ. One soft mode can dominate that part in a cell.", "known_error": "These weren't checked against measurements, and defect levels in a quenched cell's gap can inflate them. In 99 chalcogenide cells the electronic constant was a median 6% above that of a method in VASP, and the static one 9%.", "electronic_dielectric_constant": 6.48, "static_dielectric_constant": 8.4, "mean_born_charges_e": {"As": 1.07, "Se": -1.16, "Si": 2.45}}, "run_times": ["r²SCAN+rVV10 relaxation, perturbation theory with a field and Allen–Feldman sums in our DFT code (102 atoms): 1,165 s on 16 vCPUs (AMD EPYC)."]}